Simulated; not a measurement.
{"formula": "Li2TcF6", "space_group": "P-31m", "property": "magnetic ground state among collinear orders", "method": {"name": "r²SCAN", "program": "dft", "known_error": "On insulators without a U in our tests, it told rightly whether a magnet has a net moment or is an antiferromagnet in 124 of 135, missed measured ordered moments by 0.4 μB on average, and gave an order to 9 of 22 that really have none. Its competing phases and elements may have used any of our builds. Put on one zero, their energies agreed within 0.13 meV per atom in nine of ten, but about one magnetic run in fifty ended in another state."}, "notes": ["The moments are spins alone, and a site's is that within a sphere whose radius is about 0.4 of its atom's shortest bond. That holds only a third to three quarters of a 4d or 5d ion's spin."], "caution": "Some of these results are doubtful; see the notes after them.", "values": {"magnetic_order": "antiferromagnetic", "kind_of_order_is_decided_in_this_method": true, "net_moment_μB_per_formula_unit": 0.0, "site_moments_μB": {"Tc": [1.75, -1.75], "F": [0.07, -0.07]}, "list_of_orders": [{"order": "the ground state's order (spins opposed in all of the Tc–Tc pairs at 4.49 Å and 2/3 at 4.91 Å)", "energy_meV_per_magnetic_atom": -1.4}, {"order": "spins opposed in all of the Tc–Tc pairs at 4.49 Å and none at 4.91 Å", "energy_meV_per_magnetic_atom": -1.2}, {"order": "spins opposed in half of the Tc–Tc pairs at 4.49 Å and 2/3 at 4.91 Å", "energy_meV_per_magnetic_atom": -0.8}, {"order": "spins opposed in none of the Tc–Tc pairs at 4.49 Å and 2/3 at 4.91 Å", "energy_meV_per_magnetic_atom": -0.2}, {"order": "parallel spins", "energy_meV_per_magnetic_atom": 0}]}, "structure": {"cell": {"a": 4.907, "c": 4.493}, "sites": [["Li", "2c", "1/3", "2/3", 0], ["Tc", "1b", 0, 0, 0.5], ["F", "6k", 0.3233, 0, 0.2485]], "relaxed_in": "r²SCAN", "starting_structure": "a calculated one, made by putting other elements into a structure from the Materials Project or the Crystallography Open Database and relaxing it with the learned potential PET-OMat"}, "ground_state": {"method": "r²SCAN", "program": "dft", "energy_above_hull_meV_per_atom": 0}, "notes_on_the_results": {"notes": ["By their coarse meshes of k-points, the list's energies can be several meV off.", "Spins are opposed in all of the Tc–Tc pairs at 4.49 Å and in 2/3 at 4.91 Å. The spins form alternating (101) layers, 3.1 Å apart.", "This is the lowest state found from seven collinear starts. The list's distances and energies, per Tc, are from rougher runs with fewer k-points, on the structure relaxed from parallel spins. With the full k-points, and relaxed only where that promised a gain, this state lies 1.4 meV per Tc below parallel spins. Relaxing this order promised next to no gain, so its structure is the one to which the parallel start relaxed. The list leaves out the state without moments, which lies at +2124.", "Without a U, the gap in r²SCAN of a compound with moments on an open d shell can be several times too narrow."]}}